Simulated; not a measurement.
{"formula": "Y2MgSnO6", "space_group": "R3", "property": "refractive index and optical absorption", "method": {"name": "r²SCAN by independent particles, moved to HSE06's gap, without excitons, local fields, phonons or spin–orbit coupling", "program": "dft", "known_error": "In our tests on 54 crystals with direct gaps over 1.2 eV, it missed the refractive index measured below the gap by 3% on average, while Abbe numbers were about a quarter too high, and absorption near the edge was often only half the measured."}, "notes": ["The remaining notes are on the crystal's structure and ground state.", "The gap in r²SCAN is typically 20 to 30% too narrow, by our tests."], "values": {"refractive_index_at_long_wavelengths": 1.9, "electronic_permittivity": 3.6, "refractive_index_at_589_nm": 1.93, "refractive_index_at_589_nm_by_polarisation": {"across c": 1.94, "along c": 1.9}, "birefringence_at_long_wavelengths": 0.041, "birefringence_at_589_nm": 0.042, "abbe_number": 45, "onset_of_direct_absorption_at_1_per_μm_eV": 5.59, "onset_above_band_gap_eV": 0.16, "onset_of_direct_absorption_at_10_per_μm_eV": 6.08, "direct_absorption_at_589_nm_per_μm": 0, "efficiency_of_an_ideal_solar_cell_0.5_μm_thick_by_direct_absorption_percent": 0.0}, "structure": {"cell": {"a": 5.532, "c": 14.169}, "sites": [["Y", "3a", 0, 0, 0], ["Y", "3a", 0, 0, 0.5001], ["Mg", "3a", 0, 0, 0.2222], ["Sn", "3a", 0, 0, 0.7188], ["O", "9b", 0.0628, 0.3497, 0.7886], ["O", "9b", 0.0645, 0.7068, 0.2894]], "relaxed_in": "r²SCAN", "starting_structure": "a calculated one from the Alexandria database"}, "ground_state": {"method": "r²SCAN", "program": "dft", "energy_above_hull_meV_per_atom": 67, "magnetic_order": "none"}, "notes_on_the_results": {"notes": ["Every transition is moved up by 0.96 eV, which makes the least direct gap 5.55 eV, as in HSE06. The band gap in HSE06 is 5.43 eV, and without phonons nothing is absorbed between the two.", "The transition across r²SCAN's least direct gap, at Γ, is allowed: its Kane energy 2|p|²/m is 2.80 eV, as a mean over polarisations (0.00 across c and 8.4 along c). Another strong transition lies only 0.08 eV higher, and isn't counted.", "Some polarisation reaches 1 per μm at 5.55 eV, and at 5.64 eV all of them do, a spread of 0.08 eV. By axis, it is first reached at 5.64 eV across c and 5.55 eV along c.", "Up to 13 eV, the mean ε₂, smoothed by 0.1 eV, has peaks of 5.2 at 8.7 eV and 5.9 at 10.2 eV.", "The onsets share the error of HSE06's gap. In our tests on crystals other than halides to which it gave 4 to 6 eV, HSE06 missed 14 measured band gaps by 0.4 eV on average, nearly always too narrow, and 28 edges of absorption by as much, either way."]}, "run_times": {"this_property": ["HSE06 single point with band energies (10 atoms, 50 k-points, bands at 3 k-points): 15 s on 16 vCPUs (AMD EPYC).", "r²SCAN single point with independent-particle optics (10 atoms, 5×5×5 k-mesh, 80 bands, k·p interpolation between the k-points): 29 s on 4 vCPUs (AMD EPYC).", "r²SCAN single point with independent-particle optics (10 atoms, 5×5×5 k-mesh, 1 k-point for the optics, 29 empty bands): 10 s on 4 vCPUs (AMD EPYC).", "Together these used 6.6 vCPU-minutes."]}}